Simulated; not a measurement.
{"material": "LaS on ZnSe(001)", "family": "metallic compounds on III–V and II–VI semiconductors", "design": {"semiconductor": "ZnSe", "face": "(001)", "contact": "LaS"}, "name": "LaS on ZnSe(001)", "semiconductor": "ZnSe", "semiconductor_face": "(001)", "contact": "LaS", "contact_structure": "relaxed from COD 1539531", "contact_space_group": "Fm-3m", "spin": "none, so any magnetic order is left out", "terminating_element": null, "segregated_element": null, "method": "Periodic cells of alternating semiconductor and contact, each with two interfaces and its own orientation of the contact, which takes the strain. The learned potential PET-MAD chose each cell's endings and arrangement. Our DFT code then relaxed all but the semiconductor's middle in r²SCAN (PAW, 480 eV). A barrier joins r²SCAN's Fermi level to the bulk's HSE06 band edges through the electrostatic potential in that middle, with spin–orbit coupling in the valence edge. It and the interface energy are means of the cell's two interfaces. The interface energy is against the bulk semiconductor and the strained contact, whose strain energy is the learned potential's, at the chemical potentials given, which are in the middle of any range that is left free, and against the pure element for any added atoms. That with no reservoir has each cell at the potentials that favour it least, of those that the two crystals allow. A relaxation has settled once its forces are under 0.12 eV/Å and the next step promises under 0.03 eV, or once they are under 0.35 eV/Å and two steps have gained under 0.03 eV.", "check_against_measurements": {"summary": "This method failed its comparison with measurements on such contacts. Against 47 published barriers of cleanly laid contacts on III–V crystals, nearly all pure metals and two on an antimony-covered face, it was 0.30 eV off (root mean square), and 0.19 eV too low on average. The difference between two contacts on one crystal was 0.22 eV off, which is worse than the 0.17 eV of predicting none, though the difference between two semiconductors under one metal did beat that. These compounds, the ordered alloys and interface energies are unchecked. So these values are this method's, and aren't known to be a real contact's.", "properties": {}}, "notes": ["every interface is clean and at 0 K; the search lets the outer 3 to 4 Å of each crystal mix, which for a reactive metal can take up most or all of the contact, as that may be only 11 Å thick", "the search is short and can miss the lowest arrangement, and the barriers have no image lowering or band bending", "the k-mesh is shifted to leave out the zone's centre, so states at a band's very edge aren't sampled; a negative barrier means that the Fermi level lies in the band, and its size is rough", "VASP supplied the band edges' small steps from the k-mesh to the true extrema, and the spin–orbit shift", "the comparison with measurements above has no II–VI crystal; in a separate one, electron barriers on ZnS, ZnTe and CdTe were nearly 0.4 eV too low"], "caution": "Some of these results are doubtful; see the notes after them.", "electron_barrier_eV": 0.8, "hole_barrier_eV": 1.49, "hse06_band_gap_eV": 2.29, "interface_energy_J_per_m2": -0.54, "interface_energy_with_no_reservoir_J_per_m2": 0.43, "values_are": "means over the cells", "cells_without_a_result": 0, "barrier_standard_error_eV": 0.27, "barrier_standard_error_is": "from these cells' scatter", "chemical_potentials_against_the_elements_eV": {"Zn": -0.85, "Se": -0.85, "La": -2.44, "S": -2.44}, "cells": [{"contact_face": "(100)", "contact_strains_percent": [-3.8, -3.8], "area_angstrom2": 64.2, "formula": "La18S20Se38Zn32", "electron_barrier_eV": 0.26, "hole_barrier_eV": 2.03, "interface_energy_J_per_m2": -0.75, "rough_electron_barriers_at_the_semiconductors_upper_and_lower_faces_from_the_field_in_its_middle_eV": [-0.02, 0.55], "k_mesh": [4, 4, 1], "largest_force_eV_per_angstrom": 0.083, "relaxation_settled": true, "thickest_mixed_layer_angstrom": 2.2, "contact_atoms": 38, "contact_atoms_over_3.6_angstrom_from_the_semiconductors": 22, "structure_from_the_learned_potential": {"lattice_angstrom": [[8.015, 0.0, 0.0], [0.0, 8.015, 0.0], [-3.148, -1.905, 41.663]], "species": ["S", "S", "S", "S", "La", "La", "La", "La", "S", "S", "Se", "S", "S", "La", "La", "La", "Se", "Se", "Se", "Se", "Zn", "Zn", "Zn", "Zn", "Se", "Se", "Se", "Se", "Zn", "Zn", "Zn", "Zn", "Se", "Se", "Se", "Se", "Zn", "Zn", "Zn", "Zn", "Se", "Se", "Se", "Se", "Zn", "Zn", "Zn", "Zn", "Se", "Se", "Se", "Se", "Zn", "Zn", "Zn", "Zn", "Se", "Se", "Se", "Se", "Zn", "Zn", "Zn", "Zn", "Se", "Se", "Se", "Se", "Zn", "Zn", "Zn", "Zn", "Se", "Se", "Se", "Se", "Zn", "Zn", "Zn", "Zn", "Se", "Se", "Se", "Se", "La", "La", "La", "S", "Se", "S", "S", "S", "La", "La", "La", "La", "S", "S", "S", "S", "La", "La", "La", "La", "S", "S", "S", "S"], "cartesian_positions_angstrom": [[1.729, 4.323, -18.262], [2.005, 0.351, -17.914], [6.064, 0.319, -18.025], [6.032, 4.255, -17.706], [3.854, 6.093, -17.324], [-0.05, 6.534, -17.156], [4.107, 2.08, -16.904], [0.254, 2.838, -16.083], [4.045, 7.628, -15.046], [0.541, 0.319, -14.89], [2.898, 4.093, -15.027], [5.903, 2.31, -14.747], [7.479, 5.297, -14.637], [1.979, 6.392, -13.506], [6.203, 8.013, -13.221], [5.949, 3.989, -12.573], [4.089, 1.875, -11.478], [7.898, 1.986, -11.445], [4.11, 6.07, -11.354], [7.959, 6.063, -11.264], [2.016, 1.987, -10.144], [5.97, 1.906, -9.906], [2.022, 6.016, -9.855], [6.013, 6.083, -9.72], [2.016, 3.947, -8.581], [2.012, 0.053, -8.544], [6.002, 3.975, -8.503], [6.012, 0.035, -8.367], [0.028, 3.998, -7.125], [3.985, 4.002, -7.109], [3.956, 0.012, -7.051], [0.062, 0.004, -7.058], [3.996, 5.999, -5.673], [4.0, 2.021, -5.656], [0.01, 5.993, -5.678], [0.008, 2.017, -5.664], [6.011, 2.004, -4.25], [6.011, 6.011, -4.25], [2.004, 2.004, -4.25], [2.004, 6.011, -4.25], [6.011, 4.007, -2.834], [6.011, 8.014, -2.834], [2.004, 4.007, -2.834], [2.004, 8.014, -2.834], [0.0, 8.014, -1.417], [0.0, 4.007, -1.417], [4.007, 8.014, -1.417], [4.007, 4.007, -1.417], [0.0, 2.004, 0.0], [0.0, 6.011, 0.0], [4.007, 2.004, 0.0], [4.007, 6.011, 0.0], [2.004, 6.011, 1.417], [2.004, 2.004, 1.417], [6.011, 6.011, 1.417], [6.011, 2.004, 1.417], [2.004, 8.014, 2.834], [2.004, 4.007, 2.834], [6.011, 8.014, 2.834], [6.011, 4.007, 2.834], [4.007, 4.007, 4.25], [4.007, 8.014, 4.25], [0.0, 4.007, 4.25], [0.0, 0.0, 4.25], [3.993, 6.012, 5.666], [3.999, 2.005, 5.672], [0.006, 6.011, 5.686], [0.007, 2.0, 5.688], [5.996, 5.998, 7.056], [2.011, 6.016, 7.101], [6.002, 2.019, 7.065], [2.013, 2.003, 7.103], [5.986, 8.01, 8.475], [2.011, 4.01, 8.523], [2.055, 8.015, 8.549], [5.969, 4.012, 8.5], [7.981, 7.968, 9.817], [7.974, 4.112, 9.854], [4.008, 4.04, 9.945], [4.088, 7.883, 9.966], [-0.012, 2.042, 11.276], [7.955, 6.066, 11.387], [3.95, 1.971, 11.472], [4.048, 5.922, 11.522], [1.967, 7.898, 12.541], [1.838, 4.034, 12.872], [6.106, 2.134, 13.693], [7.158, 4.538, 14.486], [0.954, 1.684, 14.638], [2.117, 6.18, 14.786], [5.782, 7.843, 15.256], [3.769, 3.051, 15.216], [5.012, 5.323, 16.129], [1.011, 4.105, 16.625], [0.327, -0.018, 16.829], [4.205, 1.034, 17.292], [6.621, 2.378, 17.583], [2.824, 6.419, 17.911], [7.116, 5.823, 18.14], [1.816, 2.06, 18.495], [2.871, 6.439, 20.754], [2.971, 2.359, 21.176], [6.877, 6.465, 20.966], [7.07, 2.478, 20.408], [0.852, 0.394, 21.423], [0.926, 4.421, 21.283], [4.911, 0.47, 20.252], [4.886, 4.43, 21.041]]}, "structure_relaxed_in_r2scan": {"lattice_angstrom": [[8.015, 0.0, 0.0], [0.0, 8.015, 0.0], [-3.182, -1.922, 41.7]], "species": ["S", "S", "S", "S", "La", "La", "La", "La", "S", "S", "Se", "S", "S", "La", "La", "La", "Se", "Se", "Se", "Se", "Zn", "Zn", "Zn", "Zn", "Se", "Se", "Se", "Se", "Zn", "Zn", "Zn", "Zn", "Se", "Se", "Se", "Se", "Zn", "Zn", "Zn", "Zn", "Se", "Se", "Se", "Se", "Zn", "Zn", "Zn", "Zn", "Se", "Se", "Se", "Se", "Zn", "Zn", "Zn", "Zn", "Se", "Se", "Se", "Se", "Zn", "Zn", "Zn", "Zn", "Se", "Se", "Se", "Se", "Zn", "Zn", "Zn", "Zn", "Se", "Se", "Se", "Se", "Zn", "Zn", "Zn", "Zn", "Se", "Se", "Se", "Se", "La", "La", "La", "S", "Se", "S", "S", "S", "La", "La", "La", "La", "S", "S", "S", "S", "La", "La", "La", "La", "S", "S", "S", "S"], "cartesian_positions_angstrom": [[1.881, 4.264, -18.084], [2.036, 0.393, -17.875], [6.042, 0.271, -17.916], [6.114, 4.26, -17.734], [3.966, 6.162, -17.319], [0.018, 6.509, -17.238], [4.134, 2.172, -17.044], [0.298, 2.761, -16.067], [3.996, 7.613, -14.973], [0.526, 0.252, -14.851], [3.034, 4.033, -14.917], [5.917, 2.246, -14.79], [7.523, 5.222, -14.668], [1.965, 6.302, -13.508], [6.18, 8.003, -13.212], [5.839, 3.991, -12.695], [4.085, 1.874, -11.451], [7.86, 2.028, -11.462], [4.082, 6.066, -11.318], [7.911, 6.066, -11.256], [1.978, 2.007, -10.183], [5.97, 1.937, -9.903], [1.974, 6.022, -9.859], [5.99, 6.075, -9.718], [1.999, 3.953, -8.575], [1.993, 0.066, -8.55], [5.992, 3.981, -8.47], [5.999, 0.045, -8.369], [0.019, 4.0, -7.119], [3.967, 4.005, -7.105], [3.939, 0.019, -7.064], [0.048, 0.009, -7.065], [3.992, 6.008, -5.668], [3.995, 2.02, -5.648], [0.01, 6.0, -5.67], [0.007, 2.017, -5.654], [6.011, 2.004, -4.25], [6.011, 6.011, -4.25], [2.004, 2.004, -4.25], [2.004, 6.011, -4.25], [6.011, 4.007, -2.834], [6.011, 8.014, -2.834], [2.004, 4.007, -2.834], [2.004, 8.014, -2.834], [0.0, 8.014, -1.417], [0.0, 4.007, -1.417], [4.007, 8.014, -1.417], [4.007, 4.007, -1.417], [0.0, 2.004, 0.0], [0.0, 6.011, 0.0], [4.007, 2.004, 0.0], [4.007, 6.011, 0.0], [2.004, 6.011, 1.417], [2.004, 2.004, 1.417], [6.011, 6.011, 1.417], [6.011, 2.004, 1.417], [2.004, 8.014, 2.834], [2.004, 4.007, 2.834], [6.011, 8.014, 2.834], [6.011, 4.007, 2.834], [4.007, 4.007, 4.25], [4.007, 8.014, 4.25], [0.0, 4.007, 4.25], [0.0, 0.0, 4.25], [3.994, 6.011, 5.656], [4.0, 2.005, 5.663], [-0.001, 6.01, 5.678], [0.001, 2.002, 5.684], [5.99, 5.992, 7.059], [2.008, 6.015, 7.092], [5.996, 2.025, 7.074], [2.011, 2.006, 7.096], [5.978, 8.008, 8.463], [2.01, 4.014, 8.499], [2.046, 8.015, 8.515], [5.961, 4.015, 8.505], [7.976, 7.962, 9.81], [7.984, 4.094, 9.855], [3.989, 4.053, 9.964], [4.075, 7.902, 9.956], [-0.025, 2.024, 11.238], [7.962, 6.049, 11.355], [3.926, 1.978, 11.434], [4.024, 5.962, 11.499], [1.932, 7.9, 12.565], [1.826, 4.027, 12.955], [6.077, 2.104, 13.697], [7.184, 4.509, 14.467], [0.943, 1.701, 14.634], [2.103, 6.191, 14.777], [5.854, 7.844, 15.282], [3.817, 3.02, 15.2], [5.041, 5.313, 16.13], [0.988, 4.144, 16.744], [0.456, 0.044, 16.92], [4.421, 0.957, 17.463], [6.739, 2.438, 17.703], [2.856, 6.376, 17.93], [7.066, 5.942, 18.076], [2.035, 2.078, 18.348], [2.884, 6.428, 20.9], [2.896, 2.396, 21.114], [6.889, 6.446, 20.971], [6.948, 2.445, 20.723], [0.866, 0.397, 21.421], [0.89, 4.422, 21.273], [4.886, 0.443, 20.326], [4.897, 4.417, 21.275]]}}, {"contact_face": "(100)", "contact_strains_percent": [-3.8, -3.8], "area_angstrom2": 80.3, "formula": "La23S25Se48Zn40", "electron_barrier_eV": 1.06, "hole_barrier_eV": 1.23, "interface_energy_J_per_m2": -0.76, "rough_electron_barriers_at_the_semiconductors_upper_and_lower_faces_from_the_field_in_its_middle_eV": [0.65, 1.48], "k_mesh": [4, 4, 1], "largest_force_eV_per_angstrom": 0.092, "relaxation_settled": true, "thickest_mixed_layer_angstrom": 1.9, "contact_atoms": 48, "contact_atoms_over_3.6_angstrom_from_the_semiconductors": 29, "structure_from_the_learned_potential": {"lattice_angstrom": [[4.007, 8.015, 0.0], [-8.015, 4.007, 0.0], [1.089, -1.235, 41.528]], "species": ["S", "S", "S", "S", "S", "La", "La", "La", "La", "La", "S", "S", "S", "S", "S", "Se", "La", "La", "La", "La", "Se", "Se", "Se", "Se", "Se", "Se", "Zn", "Zn", "Zn", "Zn", "Zn", "Se", "Se", "Se", "Se", "Se", "Zn", "Zn", "Zn", "Zn", "Zn", "Se", "Se", "Se", "Se", "Se", "Zn", "Zn", "Zn", "Zn", "Zn", "Se", "Se", "Se", "Se", "Se", "Zn", "Zn", "Zn", "Zn", "Zn", "Se", "Se", "Se", "Se", "Se", "Zn", "Zn", "Zn", "Zn", "Zn", "Se", "Se", "Se", "Se", "Se", "Zn", "Zn", "Zn", "Zn", "Zn", "Se", "Se", "Se", "Se", "Se", "Zn", "Zn", "Zn", "Zn", "Zn", "Se", "Se", "Se", "Se", "Se", "Zn", "Zn", "Zn", "Zn", "Zn", "Se", "Se", "Se", "Se", "Se", "La", "La", "La", "La", "Se", "S", "S", "S", "S", "S", "La", "La", "La", "La", "La", "S", "S", "S", "S", "S", "La", "La", "La", "La", "La", "S", "S", "S", "S", "S"], "cartesian_positions_angstrom": [[-5.3, 7.283, -18.132], [-1.958, 9.665, -18.108], [0.419, 6.462, -18.063], [-2.792, 3.9, -18.087], [-0.404, 0.747, -17.908], [-2.458, 6.841, -17.311], [-5.561, 4.453, -17.128], [-4.773, 9.921, -17.002], [0.776, 9.237, -16.977], [-0.097, 3.657, -16.586], [-6.291, 6.244, -15.096], [-3.292, 8.464, -15.108], [-1.473, 5.537, -15.074], [-4.89, 2.907, -14.983], [1.887, 6.575, -14.76], [-1.719, 1.932, -14.689], [-0.605, 7.969, -13.534], [-7.607, 4.142, -13.5], [-5.342, 7.991, -12.95], [-2.626, 4.086, -12.803], [-2.761, 6.988, -11.923], [-5.29, 5.087, -11.966], [0.31, 5.792, -11.546], [-0.321, 2.255, -11.459], [-4.004, 10.209, -11.319], [-0.003, 9.826, -11.302], [-1.582, 6.132, -9.959], [-6.388, 5.905, -9.961], [-2.003, 10.026, -9.945], [2.054, 6.068, -9.89], [-2.085, 1.927, -9.844], [-2.022, 4.081, -8.584], [-5.991, 7.954, -8.587], [-1.942, 8.035, -8.458], [-6.064, 3.994, -8.459], [2.004, 7.996, -8.398], [0.005, 4.007, -7.162], [-4.009, 4.067, -7.13], [-4.004, 7.96, -7.135], [0.0, 8.04, -7.008], [-8.007, 3.979, -7.013], [0.007, 10.078, -5.659], [-4.008, 6.013, -5.65], [-4.012, 9.959, -5.658], [-0.003, 2.028, -5.67], [0.0, 5.984, -5.666], [2.004, 6.011, -4.25], [-2.004, 2.004, -4.25], [-2.004, 6.011, -4.25], [-2.004, 10.018, -4.25], [-6.011, 6.011, -4.25], [2.004, 8.014, -2.834], [-2.004, 4.007, -2.834], [-2.004, 8.014, -2.834], [-6.011, 4.007, -2.834], [-6.011, 8.014, -2.834], [-4.007, 8.014, -1.417], [0.0, 0.0, -1.417], [0.0, 4.007, -1.417], [0.0, 8.014, -1.417], [-4.007, 4.007, -1.417], [-4.007, 10.018, 0.0], [0.0, 2.004, 0.0], [0.0, 6.011, 0.0], [0.0, 10.018, 0.0], [-4.007, 6.011, 0.0], [-2.004, 6.011, 1.417], [-2.004, 10.018, 1.417], [-6.011, 6.011, 1.417], [2.004, 6.011, 1.417], [-2.004, 2.004, 1.417], [-2.004, 8.014, 2.834], [-6.011, 4.007, 2.834], [-6.011, 8.014, 2.834], [2.004, 8.014, 2.834], [-2.004, 4.007, 2.834], [0.0, 4.007, 4.25], [0.0, 8.014, 4.25], [-4.007, 4.007, 4.25], [-4.007, 8.014, 4.25], [0.0, 0.0, 4.25], [-0.014, 6.01, 5.67], [0.001, 10.018, 5.676], [-4.008, 6.011, 5.682], [-4.009, 10.016, 5.676], [0.004, 2.005, 5.668], [1.992, 6.002, 7.067], [-1.995, 2.022, 7.073], [-2.003, 10.009, 7.085], [-6.016, 6.023, 7.088], [-2.006, 5.996, 7.1], [1.995, 8.017, 8.475], [-5.999, 4.007, 8.498], [-2.023, 8.006, 8.521], [1.947, 4.024, 8.523], [-1.956, 3.992, 8.542], [-0.023, 0.033, 9.85], [-3.967, 4.088, 9.872], [-4.078, 7.918, 9.873], [0.022, 7.962, 9.877], [0.007, 4.038, 10.044], [0.032, 1.927, 11.379], [-4.008, 6.001, 11.409], [-3.877, 10.0, 11.385], [-0.214, 10.038, 11.392], [0.025, 6.097, 11.434], [-5.992, 4.152, 12.928], [-2.078, 7.903, 12.874], [-2.113, 2.181, 13.464], [2.185, 5.868, 13.598], [-0.025, 4.044, 14.369], [-4.597, 7.538, 14.734], [-3.592, 4.281, 14.685], [0.327, 7.726, 14.717], [-0.348, 0.464, 14.791], [-2.244, 9.982, 14.863], [1.186, 2.407, 16.516], [-1.428, 5.6, 16.341], [-4.582, 3.07, 16.984], [-3.695, 8.816, 17.072], [1.929, 8.018, 17.131], [1.398, 5.197, 17.58], [-1.661, 2.863, 17.58], [-4.087, 5.924, 17.71], [-0.955, 8.217, 17.774], [-7.276, 3.661, 17.844], [-4.129, 5.989, 20.556], [1.469, 5.168, 20.591], [-0.923, 8.367, 20.608], [-3.315, 11.614, 20.731], [-1.705, 2.786, 20.546], [-3.733, 8.81, 20.313], [1.898, 7.983, 20.292], [-4.518, 3.166, 20.428], [1.081, 2.386, 20.356], [-1.328, 5.564, 20.938]]}, "structure_relaxed_in_r2scan": {"lattice_angstrom": [[4.007, 8.015, 0.0], [-8.015, 4.007, 0.0], [1.126, -1.208, 41.514]], "species": ["S", "S", "S", "S", "S", "La", "La", "La", "La", "La", "S", "S", "S", "S", "S", "Se", "La", "La", "La", "La", "Se", "Se", "Se", "Se", "Se", "Se", "Zn", "Zn", "Zn", "Zn", "Zn", "Se", "Se", "Se", "Se", "Se", "Zn", "Zn", "Zn", "Zn", "Zn", "Se", "Se", "Se", "Se", "Se", "Zn", "Zn", "Zn", "Zn", "Zn", "Se", "Se", "Se", "Se", "Se", "Zn", "Zn", "Zn", "Zn", "Zn", "Se", "Se", "Se", "Se", "Se", "Zn", "Zn", "Zn", "Zn", "Zn", "Se", "Se", "Se", "Se", "Se", "Zn", "Zn", "Zn", "Zn", "Zn", "Se", "Se", "Se", "Se", "Se", "Zn", "Zn", "Zn", "Zn", "Zn", "Se", "Se", "Se", "Se", "Se", "Zn", "Zn", "Zn", "Zn", "Zn", "Se", "Se", "Se", "Se", "Se", "La", "La", "La", "La", "Se", "S", "S", "S", "S", "S", "La", "La", "La", "La", "La", "S", "S", "S", "S", "S", "La", "La", "La", "La", "La", "S", "S", "S", "S", "S"], "cartesian_positions_angstrom": [[-5.315, 7.267, -18.12], [-1.958, 9.658, -18.082], [0.421, 6.437, -18.043], [-2.791, 3.892, -18.062], [-0.401, 0.754, -17.887], [-2.455, 6.823, -17.344], [-5.562, 4.434, -17.14], [-4.779, 9.92, -17.042], [0.778, 9.23, -16.96], [-0.089, 3.647, -16.618], [-6.305, 6.21, -15.098], [-3.342, 8.406, -15.145], [-1.451, 5.547, -15.084], [-4.917, 2.865, -14.981], [1.907, 6.626, -14.768], [-1.721, 1.983, -14.676], [-0.605, 7.973, -13.534], [-7.65, 4.178, -13.485], [-5.327, 7.98, -12.972], [-2.588, 4.12, -12.76], [-2.757, 7.022, -11.904], [-5.277, 5.096, -11.98], [0.298, 5.779, -11.548], [-0.324, 2.254, -11.424], [-3.994, 10.215, -11.313], [-0.016, 9.836, -11.292], [-1.577, 6.143, -9.942], [-6.364, 5.904, -9.964], [-2.005, 10.029, -9.929], [2.057, 6.065, -9.903], [-2.103, 1.911, -9.837], [-2.035, 4.081, -8.585], [-5.985, 7.954, -8.586], [-1.947, 8.039, -8.442], [-6.06, 3.998, -8.451], [1.998, 7.984, -8.394], [0.001, 4.005, -7.17], [-4.008, 4.066, -7.122], [-4.012, 7.966, -7.125], [-0.003, 8.037, -6.994], [-8.009, 3.982, -7.01], [0.008, 10.075, -5.654], [-4.008, 6.016, -5.646], [-4.011, 9.966, -5.654], [-0.004, 2.029, -5.668], [0.001, 5.979, -5.662], [2.004, 6.011, -4.25], [-2.004, 2.004, -4.25], [-2.004, 6.011, -4.25], [-2.004, 10.018, -4.25], [-6.011, 6.011, -4.25], [2.004, 8.014, -2.834], [-2.004, 4.007, -2.834], [-2.004, 8.014, -2.834], [-6.011, 4.007, -2.834], [-6.011, 8.014, -2.834], [-4.007, 8.014, -1.417], [0.0, 0.0, -1.417], [0.0, 4.007, -1.417], [0.0, 8.014, -1.417], [-4.007, 4.007, -1.417], [-4.007, 10.018, 0.0], [0.0, 2.004, 0.0], [0.0, 6.011, 0.0], [0.0, 10.018, 0.0], [-4.007, 6.011, 0.0], [-2.004, 6.011, 1.417], [-2.004, 10.018, 1.417], [-6.011, 6.011, 1.417], [2.004, 6.011, 1.417], [-2.004, 2.004, 1.417], [-2.004, 8.014, 2.834], [-6.011, 4.007, 2.834], [-6.011, 8.014, 2.834], [2.004, 8.014, 2.834], [-2.004, 4.007, 2.834], [0.0, 4.007, 4.25], [0.0, 8.014, 4.25], [-4.007, 4.007, 4.25], [-4.007, 8.014, 4.25], [0.0, 0.0, 4.25], [-0.018, 6.009, 5.669], [-0.006, 10.017, 5.674], [-4.014, 6.01, 5.681], [-4.016, 10.017, 5.674], [-0.002, 2.004, 5.669], [1.985, 5.999, 7.069], [-2.006, 2.008, 7.073], [-2.011, 10.01, 7.084], [-6.022, 6.014, 7.091], [-2.011, 5.998, 7.098], [1.986, 8.009, 8.483], [-6.011, 4.003, 8.496], [-2.032, 8.007, 8.507], [1.943, 4.018, 8.513], [-1.978, 3.986, 8.52], [-0.031, 0.019, 9.874], [-3.974, 4.077, 9.887], [-4.086, 7.936, 9.883], [0.004, 7.972, 9.889], [-0.017, 4.004, 10.025], [0.01, 1.927, 11.375], [-4.034, 6.005, 11.38], [-3.88, 10.0, 11.377], [-0.206, 10.034, 11.376], [-0.053, 6.06, 11.393], [-5.977, 4.186, 13.009], [-2.108, 7.886, 12.937], [-2.132, 2.129, 13.502], [2.085, 5.802, 13.531], [0.027, 3.897, 14.451], [-4.522, 7.595, 14.676], [-3.496, 4.335, 14.652], [0.278, 7.617, 14.704], [-0.411, 0.296, 14.758], [-2.049, 10.019, 14.851], [1.174, 2.402, 16.76], [-1.343, 5.558, 16.438], [-4.53, 3.136, 17.023], [-3.639, 8.846, 17.04], [1.93, 7.997, 17.157], [1.467, 5.201, 17.572], [-1.663, 2.833, 17.577], [-4.032, 5.969, 17.673], [-0.92, 8.262, 17.75], [-7.255, 3.649, 17.816], [-4.1, 6.017, 20.537], [1.503, 5.187, 20.574], [-0.893, 8.397, 20.591], [-3.284, 11.643, 20.682], [-1.671, 2.803, 20.538], [-3.699, 8.836, 20.341], [1.924, 8.001, 20.287], [-4.486, 3.196, 20.412], [1.114, 2.409, 20.197], [-1.296, 5.588, 20.923]]}}, {"contact_face": "(110)", "contact_strains_percent": [2.1, -3.8], "area_angstrom2": 96.3, "formula": "La28S28Se54Zn47", "electron_barrier_eV": 1.08, "hole_barrier_eV": 1.21, "interface_energy_J_per_m2": -0.12, "rough_electron_barriers_at_the_semiconductors_upper_and_lower_faces_from_the_field_in_its_middle_eV": [0.98, 1.17], "k_mesh": [4, 2, 1], "largest_force_eV_per_angstrom": 0.079, "relaxation_settled": true, "thickest_mixed_layer_angstrom": 0.0, "contact_atoms": 56, "contact_atoms_over_3.6_angstrom_from_the_semiconductors": 43, "structure_from_the_learned_potential": {"lattice_angstrom": [[8.015, 0.0, 0.0], [0.0, 12.022, 0.0], [3.993, -0.496, 40.481]], "species": ["S", "S", "S", "S", "La", "La", "La", "La", "S", "S", "S", "S", "La", "La", "La", "La", "Se", "Se", "Se", "Se", "Se", "Se", "Zn", "Zn", "Zn", "Zn", "Zn", "Se", "Se", "Se", "Se", "Se", "Se", "Zn", "Zn", "Zn", "Zn", "Zn", "Zn", "Se", "Se", "Se", "Se", "Se", "Se", "Zn", "Zn", "Zn", "Zn", "Zn", "Zn", "Se", "Se", "Se", "Se", "Se", "Se", "Zn", "Zn", "Zn", "Zn", "Zn", "Zn", "Se", "Se", "Se", "Se", "Se", "Se", "Zn", "Zn", "Zn", "Zn", "Zn", "Zn", "Se", "Se", "Se", "Se", "Se", "Se", "Zn", "Zn", "Zn", "Zn", "Zn", "Zn", "Se", "Se", "Se", "Se", "Se", "Se", "Zn", "Zn", "Zn", "Zn", "Zn", "Zn", "Se", "Se", "Se", "Se", "Se", "Se", "Zn", "Zn", "Zn", "Zn", "Zn", "Zn", "Se", "Se", "Se", "Se", "Se", "Se", "La", "La", "La", "La", "S", "S", "S", "S", "S", "S", "La", "La", "La", "La", "S", "S", "La", "La", "La", "La", "S", "S", "S", "S", "La", "La", "La", "La", "S", "S", "S", "S", "La", "La", "La", "La", "S", "S", "S", "S"], "cartesian_positions_angstrom": [[7.988, 4.496, -16.396], [4.048, 4.497, -16.395], [4.057, 10.501, -16.202], [7.977, 10.5, -16.201], [0.021, 1.557, -16.138], [3.994, 1.558, -16.137], [0.016, 7.422, -16.038], [3.999, 7.424, -16.037], [2.007, 1.91, -14.314], [6.016, 7.639, -14.206], [6.016, 1.56, -14.236], [2.007, 6.938, -14.131], [6.016, 10.526, -13.755], [2.005, 4.098, -12.536], [6.009, 3.887, -12.334], [2.006, 8.466, -11.597], [4.082, 10.423, -11.673], [7.941, 10.422, -11.668], [0.007, 6.0, -11.279], [4.002, 5.999, -11.277], [0.022, 2.162, -11.257], [3.987, 2.157, -11.258], [6.009, 10.15, -10.174], [6.01, 6.122, -9.735], [6.008, 1.96, -9.736], [2.002, 1.827, -9.734], [2.0, 5.847, -9.576], [2.005, 8.022, -8.574], [2.006, 11.776, -8.616], [6.012, 8.194, -8.571], [6.013, 11.972, -8.48], [6.015, 4.052, -8.442], [2.007, 3.845, -8.344], [0.105, -0.015, -7.155], [3.908, -0.013, -7.154], [-0.0, 8.059, -7.122], [4.011, 8.057, -7.12], [4.034, 4.001, -6.984], [7.996, 4.001, -6.983], [4.013, 1.964, -5.66], [4.011, 6.053, -5.677], [4.004, 10.026, -5.672], [-0.006, 1.962, -5.66], [-0.004, 6.054, -5.678], [0.003, 10.026, -5.673], [6.011, 10.018, -4.25], [6.011, 2.004, -4.25], [6.011, 6.011, -4.25], [2.004, 10.018, -4.25], [2.004, 2.004, -4.25], [2.004, 6.011, -4.25], [6.011, 12.022, -2.834], [6.011, 4.007, -2.834], [6.011, 8.014, -2.834], [2.004, 12.022, -2.834], [2.004, 4.007, -2.834], [2.004, 8.014, -2.834], [0.0, 8.014, -1.417], [0.0, 0.0, -1.417], [0.0, 4.007, -1.417], [4.007, 8.014, -1.417], [4.007, 0.0, -1.417], [4.007, 4.007, -1.417], [0.0, 10.018, 0.0], [0.0, 2.004, 0.0], [0.0, 6.011, 0.0], [4.007, 10.018, 0.0], [4.007, 2.004, 0.0], [4.007, 6.011, 0.0], [2.004, 6.011, 1.417], [2.004, 10.018, 1.417], [2.004, 2.004, 1.417], [6.011, 6.011, 1.417], [6.011, 10.018, 1.417], [6.011, 2.004, 1.417], [2.004, 8.014, 2.834], [2.004, 12.022, 2.834], [2.004, 4.007, 2.834], [6.011, 8.014, 2.834], [6.011, 12.022, 2.834], [6.011, 4.007, 2.834], [4.007, 4.007, 4.25], [4.007, 8.014, 4.25], [4.007, 0.0, 4.25], [0.0, 4.007, 4.25], [0.0, 8.014, 4.25], [0.0, 0.0, 4.25], [4.005, 6.029, 5.647], [4.005, 10.019, 5.723], [4.006, 1.984, 5.647], [-0.002, 6.029, 5.647], [-0.002, 10.019, 5.723], [-0.002, 1.984, 5.647], [6.009, 1.945, 7.044], [2.002, 6.067, 7.043], [2.002, 1.946, 7.044], [6.009, 6.067, 7.043], [6.009, 10.02, 7.171], [2.002, 10.02, 7.171], [2.0, 4.006, 8.329], [6.007, 4.006, 8.329], [6.005, 7.976, 8.593], [1.998, 7.976, 8.594], [2.0, 0.038, 8.599], [6.007, 0.038, 8.6], [-0.004, 4.006, 9.687], [4.003, 4.006, 9.687], [8.008, 7.858, 10.016], [4.002, 7.858, 10.016], [-0.004, 0.154, 10.024], [4.003, 0.154, 10.024], [8.006, 5.764, 11.36], [4.003, 5.764, 11.36], [-0.001, 2.25, 11.366], [4.004, 2.25, 11.366], [4.005, 10.013, 11.359], [-0.004, 10.013, 11.359], [6.008, 4.008, 12.832], [2.001, 4.02, 12.832], [6.007, 9.998, 13.495], [2.0, 9.995, 13.494], [6.006, 0.809, 13.872], [1.998, 0.803, 13.872], [2.0, 7.157, 13.89], [6.007, 7.162, 13.892], [4.0, 3.997, 15.444], [-0.005, 3.997, 15.444], [4.001, 1.027, 15.753], [-0.004, 1.027, 15.753], [4.003, 6.964, 15.778], [8.011, 6.964, 15.778], [-0.004, 10.003, 15.759], [4.0, 10.003, 15.759], [1.998, 10.006, 17.959], [1.997, 4.0, 17.788], [6.006, 10.006, 17.954], [6.004, 3.999, 17.784], [6.006, 6.998, 17.902], [6.004, 0.994, 17.875], [1.998, 6.998, 17.904], [1.997, 0.994, 17.877], [-0.01, 7.0, 20.014], [-0.009, 0.996, 19.981], [4.005, 7.0, 20.013], [4.003, 0.996, 19.981], [4.008, 3.999, 19.907], [4.014, 10.006, 20.056], [8.0, 3.999, 19.906], [7.995, 10.006, 20.056], [6.004, 4.004, 22.031], [6.004, 10.003, 22.178], [1.997, 4.0, 22.009], [1.996, 10.002, 22.122], [1.994, 0.998, 22.149], [1.994, 6.992, 22.209], [6.002, 0.993, 22.144], [6.002, 7.003, 22.206]]}, "structure_relaxed_in_r2scan": {"lattice_angstrom": [[8.015, 0.0, 0.0], [0.0, 12.022, 0.0], [4.004, -0.448, 40.434]], "species": ["S", "S", "S", "S", "La", "La", "La", "La", "S", "S", "S", "S", "La", "La", "La", "La", "Se", "Se", "Se", "Se", "Se", "Se", "Zn", "Zn", "Zn", "Zn", "Zn", "Se", "Se", "Se", "Se", "Se", "Se", "Zn", "Zn", "Zn", "Zn", "Zn", "Zn", "Se", "Se", "Se", "Se", "Se", "Se", "Zn", "Zn", "Zn", "Zn", "Zn", "Zn", "Se", "Se", "Se", "Se", "Se", "Se", "Zn", "Zn", "Zn", "Zn", "Zn", "Zn", "Se", "Se", "Se", "Se", "Se", "Se", "Zn", "Zn", "Zn", "Zn", "Zn", "Zn", "Se", "Se", "Se", "Se", "Se", "Se", "Zn", "Zn", "Zn", "Zn", "Zn", "Zn", "Se", "Se", "Se", "Se", "Se", "Se", "Zn", "Zn", "Zn", "Zn", "Zn", "Zn", "Se", "Se", "Se", "Se", "Se", "Se", "Zn", "Zn", "Zn", "Zn", "Zn", "Zn", "Se", "Se", "Se", "Se", "Se", "Se", "La", "La", "La", "La", "S", "S", "S", "S", "S", "S", "La", "La", "La", "La", "S", "S", "La", "La", "La", "La", "S", "S", "S", "S", "La", "La", "La", "La", "S", "S", "S", "S", "La", "La", "La", "La", "S", "S", "S", "S"], "cartesian_positions_angstrom": [[7.967, 4.447, -16.35], [4.06, 4.447, -16.35], [4.054, 10.448, -16.177], [7.973, 10.448, -16.177], [0.028, 1.491, -16.136], [3.984, 1.491, -16.136], [0.01, 7.377, -16.031], [4.003, 7.377, -16.03], [2.006, 1.921, -14.303], [6.013, 7.605, -14.176], [6.013, 1.454, -14.219], [2.006, 6.843, -14.116], [6.013, 10.472, -13.757], [2.005, 4.121, -12.6], [6.012, 3.85, -12.499], [2.005, 8.438, -11.651], [4.076, 10.404, -11.65], [7.948, 10.404, -11.649], [0.007, 5.977, -11.255], [4.002, 5.977, -11.255], [0.006, 2.187, -11.28], [4.004, 2.187, -11.28], [6.012, 10.148, -10.185], [6.012, 6.097, -9.742], [6.012, 2.015, -9.747], [2.005, 1.87, -9.768], [2.004, 5.836, -9.577], [2.004, 8.026, -8.591], [2.004, 11.83, -8.615], [6.011, 8.184, -8.579], [6.012, 12.002, -8.503], [6.011, 4.063, -8.39], [2.004, 3.859, -8.316], [0.094, 0.004, -7.167], [3.914, 0.004, -7.167], [0.004, 8.071, -7.139], [4.004, 8.071, -7.139], [4.03, 4.009, -6.955], [7.992, 4.009, -6.955], [4.014, 1.965, -5.645], [4.01, 6.073, -5.668], [4.003, 10.037, -5.678], [-0.006, 1.965, -5.645], [-0.002, 6.073, -5.668], [0.005, 10.037, -5.678], [6.011, 10.018, -4.25], [6.011, 2.004, -4.25], [6.011, 6.011, -4.25], [2.004, 10.018, -4.25], [2.004, 2.004, -4.25], [2.004, 6.011, -4.25], [6.011, 12.022, -2.834], [6.011, 4.007, -2.834], [6.011, 8.014, -2.834], [2.004, 12.022, -2.834], [2.004, 4.007, -2.834], [2.004, 8.014, -2.834], [0.0, 8.014, -1.417], [0.0, 0.0, -1.417], [0.0, 4.007, -1.417], [4.007, 8.014, -1.417], [4.007, 0.0, -1.417], [4.007, 4.007, -1.417], [0.0, 10.018, 0.0], [0.0, 2.004, 0.0], [0.0, 6.011, 0.0], [4.007, 10.018, 0.0], [4.007, 2.004, 0.0], [4.007, 6.011, 0.0], [2.004, 6.011, 1.417], [2.004, 10.018, 1.417], [2.004, 2.004, 1.417], [6.011, 6.011, 1.417], [6.011, 10.018, 1.417], [6.011, 2.004, 1.417], [2.004, 8.014, 2.834], [2.004, 12.022, 2.834], [2.004, 4.007, 2.834], [6.011, 8.014, 2.834], [6.011, 12.022, 2.834], [6.011, 4.007, 2.834], [4.007, 4.007, 4.25], [4.007, 8.014, 4.25], [4.007, 0.0, 4.25], [0.0, 4.007, 4.25], [0.0, 8.014, 4.25], [0.0, 0.0, 4.25], [4.007, 6.03, 5.646], [4.007, 10.019, 5.723], [4.007, 1.984, 5.647], [0.0, 6.03, 5.646], [0.0, 10.019, 5.723], [0.0, 1.984, 5.647], [6.011, 1.946, 7.05], [2.004, 6.067, 7.049], [2.004, 1.946, 7.05], [6.011, 6.067, 7.049], [6.011, 10.021, 7.175], [2.004, 10.021, 7.176], [2.004, 4.007, 8.334], [6.011, 4.006, 8.334], [6.011, 7.98, 8.591], [2.004, 7.98, 8.591], [2.004, 0.037, 8.597], [6.011, 0.037, 8.597], [0.001, 4.006, 9.701], [4.008, 4.006, 9.701], [8.015, 7.88, 10.033], [4.008, 7.88, 10.033], [0.0, 0.14, 10.042], [4.008, 0.14, 10.042], [8.014, 5.779, 11.349], [4.008, 5.779, 11.349], [0.001, 2.243, 11.36], [4.007, 2.243, 11.36], [4.009, 10.017, 11.346], [-0.001, 10.017, 11.346], [6.011, 4.018, 12.832], [2.004, 4.021, 12.828], [6.011, 9.995, 13.503], [2.004, 9.994, 13.498], [6.011, 0.807, 13.847], [2.003, 0.803, 13.85], [2.003, 7.16, 13.869], [6.011, 7.161, 13.866], [4.005, 3.995, 15.38], [0.001, 3.995, 15.38], [4.008, 1.049, 15.722], [-0.001, 1.049, 15.722], [4.009, 6.94, 15.753], [8.012, 6.94, 15.753], [0.003, 10.002, 15.739], [4.004, 10.002, 15.739], [2.003, 9.999, 17.961], [2.003, 4.0, 17.775], [6.01, 10.001, 17.95], [6.01, 3.998, 17.758], [6.011, 6.999, 17.874], [6.011, 0.988, 17.843], [2.003, 6.997, 17.882], [2.003, 0.992, 17.852], [-0.004, 6.999, 19.993], [-0.007, 0.987, 19.965], [4.011, 6.998, 19.993], [4.014, 0.988, 19.965], [4.017, 3.994, 19.883], [4.023, 10.001, 20.049], [8.003, 3.994, 19.883], [7.998, 10.001, 20.049], [6.01, 3.992, 22.027], [6.01, 10.004, 22.175], [2.003, 3.995, 22.0], [2.003, 9.999, 22.109], [2.003, 1.009, 22.134], [2.003, 6.974, 22.198], [6.01, 0.986, 22.126], [6.01, 7.0, 22.193]]}}], "notes_on_the_results": {"notes": ["in cells 1, 2 and 3 the two interfaces together are rich in the semiconductor's anions, as the search could choose among a face's endings and add atoms; a real contact with fewer to draw on could have another barrier", "at electron barriers under 0.22 eV the Fermi level is inside r²SCAN's own conduction band, whose electrons may hold the barrier up", "in 2 of its 3 cells the two crystals have mixed, so the interface isn't abrupt: the barrier there is that of the mixed layer found, and not of the contact's own crystal and face, and the interface energy includes the heat of that reaction, as far as this thin cell and short search let it go", "the search could add or remove atoms at the chemical potentials given, as if from a reservoir, and the interface energy includes what that gained; had the two crystals been their only source, with pure elements left over, the same cells would give 0.43 J/m², or less if those elements reacted in turn", "the calculated gap is 0.2 to 0.4 eV narrower than the measured one"]}, "run_times": ["structure search with the learned potential PET-MAD, 3 runs (108 to 157 atoms): 475 to 656 s each on 16 vCPUs (AMD EPYC).", "r²SCAN relaxation in our DFT code, 3 runs (108 to 157 atoms): 244 to 484 s each on 16 vCPUs (AMD EPYC).", "r²SCAN single point in our DFT code (108 atoms): 798 s on 16 vCPUs (AMD EPYC).", "r²SCAN single point in our DFT code, 2 runs (136 to 157 atoms): 104 to 137 s each on 60 vCPUs (AMD EPYC, Intel Xeon)."]}